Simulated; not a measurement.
{"formula": "Sr4Cu2O7", "space_group": "P2_1/c", "property": "effective masses", "method": {"name": "r²SCAN without spin–orbit coupling or phonons, as the bare bands' conductivity masses, averaged over each edge's carriers at 300 K", "program": "The DFT code and BoltzTraP2 26.3.1"}, "notes": ["A carrier's mass is the harmonic mean over directions.", "The distance to the next band is the least at one k-point, among the states within 0.1 eV of the edge.", "Coordinates of k are in the reciprocal axes of the conventional cell.", "The remaining notes are on the crystal's structure and ground state.", "In our tests on oxides and fluorides of Cu or Ag that is beyond divalent, the gap in r²SCAN was typically 45 to 65% narrower than HSE06's, which may itself be too wide."], "caution": "Some of these results are doubtful; see the notes after them.", "structure": {"cell": {"a": 6.711, "b": 5.449, "c": 10.74, "beta": 113.7}, "sites": [["Sr", "4e", 0.2876, 0.2247, 0.2051], ["Sr", "4e", 0.2876, 0.7339, 0.4397], ["Cu", "4e", 0.0006, 0.2437, 0.3831], ["O", "2a", 0, 0, 0], ["O", "4e", 0.0007, 0.5066, 0.7749], ["O", "4e", 0.3081, 0.7277, 0.1892], ["O", "4e", 0.3092, 0.2361, 0.4646]], "relaxed_in": "r²SCAN", "starting_structure": "a calculated one from the Materials Project"}, "values": {"electron_mass_mₑ": 3.0, "electron_masses_by_direction_mₑ": {"along b": 2.1, "at 6° from the normal to the bc plane": 3.1, "at 6° from c": 5.4}, "electron_density_of_states_mass_mₑ": 5.9, "effective_density_of_conduction_states_at_300_K_per_cm3": 3.6e+20, "conduction_bottom_at": "near k = (0.03, 0.37, −0.07)", "distance_to_the_next_conduction_band_eV": 0.0, "hole_mass_mₑ": 1.9, "hole_masses_by_direction_mₑ": {"along b": 1.0, "at 10° from c": 1.9, "at 10° from the normal to the bc plane": 12}, "hole_density_of_states_mass_mₑ": 2.6, "effective_density_of_valence_states_at_300_K_per_cm3": 1.1e+20, "valence_top_at": "Γ", "distance_to_the_next_valence_band_eV": 0.08}, "ground_state": {"method": "r²SCAN", "program": "dft", "energy_above_hull_meV_per_atom": 0, "magnetic_order": "none"}, "notes_on_the_results": {"notes": ["The gap of these bands, 1.09 eV, is well under HSE06's with spin–orbit coupling, 2.16, but HSE06 can overstate the gaps of such compounds, so either may be the nearer."], "on_the_method": {"known_error": "We have no test on bands as narrow as its electrons', whose masses depend strongly on the functional, and whose real carriers often hop as small polarons."}}, "run_times": {"this_property": ["r²SCAN single point with band energies, 6 runs (26 atoms, 36 k-points): from 13 s (bands at 48 k-points) to 34 s (bands at 320 k-points) on 16 vCPUs, summing to 2.5 min.", "r²SCAN single point with band energies (26 atoms, 36 k-points, bands at 1 k-point): 16 s on 4 vCPUs (AMD EPYC).", "BoltzTraP2, band interpolation and Boltzmann transport (26 atoms, 12 bands, 613 irreducible k-points): 25 s on 4 vCPUs (AMD EPYC).", "Together these used 43 vCPU-minutes."]}}